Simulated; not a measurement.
{"formula": "Y4Ge5Si2", "space_group": "P2/m", "property": "optical response and colour of a metal", "method": {"name": "r²SCAN", "program": "dft", "known_error": "In our tests on 21 metals, its reflectance near 633 nm missed the measured one by 4 percentage points in the median, but by 19 to 28 in copper, TiN and AuAl₂, and in an earlier test by 38 in VN."}, "notes": ["The spectrum is that of independent particles, without local fields or spin–orbit coupling. The free electrons' damping isn't calculated, but taken as 0.1 eV. The transitions between bands are smeared by 0.1 eV, and their lifetimes, which would smooth peaks and dips, are left out.", "A reflectance is a flat surface's at normal incidence, and the colour is that of its mirror reflection in daylight. They and ε are means over polarisations. The film is free-standing and has that mean ε, and the sunlight is AM1.5G. The sphere is far smaller than the wavelength, and a value for a range is a mean over photon energy.", "The lowest plasmon is taken as the first energy at which ε₁ rises through zero with an ε₂ under 2, or under 5 if that zero is sharp. The strongest peak of energy loss can lie far higher. Over 8 eV ε₁ often grazes zero, so the plasmon can be many eV wide, and another zero could have counted. Its energy hasn't been tested against measurement."], "values": {"unscreened_plasma_energy_of_free_electrons_eV": 3.73, "least_unscreened_plasma_energy_over_polarisations_eV": 2.88, "polarisation_of_plasmon_and_onset": "in the direction in which the crystal conducts best", "lowest_plasmon_eV": 15.4, "interband_onset_eV": null, "reflectance_percent": {"450 nm": 54, "550 nm": 58, "633 nm": 61, "650 nm": 62}, "permittivity_at_633_nm": {"ε1": -5.4, "ε2": 24}, "interband_ε2": {"0.5 eV": 82, "0.75 eV": 61, "1 eV": 43, "1.25 eV": 34, "1.5 eV": 33, "2 eV": 23, "3 eV": 15, "5 eV": 8.7}, "plasmonic_quality_−ε1/ε2_at_633_nm": 0.23, "colour_CIELAB": {"L*": 81, "a*": 1, "b*": 4, "C*": 4}, "sunlight_absorbed_by_an_opaque_piece_percent": 38, "daylight_through_a_10_nm_film_percent": 21, "width_of_hyperbolic_range_eV": 0.0, "absorption_of_a_small_sphere_in_water_um2_per_um3": {"400 to 700 nm": 14, "700 to 1350 nm": 4.1}, "mean_interband_ε2_from_800_to_2500_nm": 48}, "structure": {"cell": {"a": 6.901, "b": 4.147, "c": 8.023, "beta": 92.69}, "sites": [["Y", "2m", 0.2548, 0, 0.6122], ["Y", "2m", 0.2677, 0, 0.1293], ["Ge", "1b", 0, 0.5, 0], ["Ge", "2n", 0.0576, 0.5, 0.3441], ["Ge", "2n", 0.3749, 0.5, 0.8744], ["Si", "2n", 0.4112, 0.5, 0.3726]], "relaxed_in": "r²SCAN", "starting_structure": "a calculated one from the Alexandria database"}, "ground_state": {"method": "r²SCAN", "program": "dft", "energy_above_hull_meV_per_atom": 22, "magnetic_order": "none"}, "notes_on_the_results": {"notes": ["The free electrons' plasma energy is 3.73 eV (4.7 at 33° from c, 3.4 at 35° from a and 2.9 along b). The plasmon is given for light polarised in the direction in which the crystal conducts best. With the transitions between bands, the lowest plasmon lies at 15.40 eV, where that polarisation's ε₁ rises through zero and ε₂, with the free electrons' part, is 0.17.", "For light polarised in the direction in which the crystal conducts best, the ε₂ of the transitions between bands is already over 1 at 0.3 eV, the lowest energy that is looked at, so no onset is given. A clear window, in which it stays under 1 just above the plasmon, is looked for only where the plasmon lies under 5 eV.", "At 633 nm, by axis, ε is −13 + 25i at 34° from c, −4.1 + 19i along b and 0.45 + 27i at 36° from a. Depending on the polarisation, the reflectance runs from 57 to 68%, a contrast of 11 points.", "The absorption of a small sphere of it in water has no strong, clear peak between 0.5 and 5 eV, but rises to 59 μm² per μm³ by 5 eV. The sphere's plasmon needs ε₁ near −3.5 and a small ε₂.", "From 2.75 eV to 4.63 eV, ε₁ is negative for one polarisation and positive for another, and that is the widest of several such stretches. But to count as hyperbolic it has to be larger in size than ε₂ in both, and no such range is 0.05 eV wide. Within that stretch it comes nearest at 3.44 eV, where ε is −7.4 + 14i at 4° from c and 3.2 + 10i along b."]}, "run_times": {"this_property": ["r²SCAN single point with independent-particle optics (11 atoms, 280 k-points, 140-point k-mesh for the optics, 148 bands, k·p interpolation between the k-points): 39 s on 16 vCPUs (AMD EPYC)."]}}